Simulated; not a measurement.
{"formula": "Pd5B2", "space_group": "C2/c", "property": "relaxed structure and formation energy", "method": {"name": "r²SCAN", "program": "dft", "known_error": "On alloys and other crystals with few anions or none in our tests, it missed measured formation enthalpies by 0.05 eV per atom and volumes by 1.5% on average."}, "notes": ["A learned potential took the relaxation's first steps, and DFT finished it. No distortion of lower symmetry was looked for, except any that an order of spins or orbitals brings, so the crystal may be unstable against one.", "The hull is built from a list of measured and predicted phases of these elements, in the same method. Most of those were relaxed by a learned potential and then loosely by DFT, which in a few left the potential's cell as it was.", "In our tests the cohesive energies of 22 transition metals missed by 0.4 eV per atom on average, and a compound carries its elements' errors in proportion.", "The states at the Fermi level are averaged over about 0.1 eV.", "A label such as Pd1 counts that element's sites, in the structure's order.", "Our list of phases has no other structure of this formula, so none was compared."], "structure": {"cell": {"a": 12.864, "b": 4.961, "c": 5.492, "beta": 97.1}, "sites": [["Pd", "4e", 0, 0.0689, 0.25], ["Pd", "8f", 0.0961, 0.4089, 0.9193], ["Pd", "8f", 0.2121, 0.0709, 0.3149], ["B", "8f", 0.1145, 0.2015, 0.5782]], "relaxed_in": "r²SCAN", "before_relaxation": {"source": "a measured one from the Crystallography Open Database", "space_group": "C2/c", "cell": {"a": 12.776, "b": 4.95, "c": 5.47, "beta": 97.05}, "sites": [["Pd", "4e", 0, 0.0727, 0.25], ["Pd", "8f", 0.0958, 0.4048, 0.9213], ["Pd", "8f", 0.2127, 0.0726, 0.3138], ["B", "8f", 0.106, 0.189, 0.577]]}}, "values": {"formation_energy_eV_per_atom": -0.263, "energy_above_hull_meV_per_atom": 8, "cohesive_energy_eV_per_atom": 4.96, "band_gap_eV": 0.0, "states_at_fermi_level_per_eV_per_atom": 0.31, "unenhanced_sommerfeld_coefficient_mJ_per_K2_per_mol_of_atoms": 0.74, "density_g_per_cm3": 10.58, "volume_Å3_per_atom": 12.42, "magnetic_order": "none", "dimensions_of_bonding": 3, "is_polar": false, "nearest_neighbours_Å": {"Pd–B": 2.12}, "neighbours": {"Pd1": "4 B at 2.28 Å and 10 Pd at 2.71 to 2.97 Å", "Pd2": "2 B at 2.12 and 2.18 Å (140° apart) and 12 Pd at 2.78 to 3.07 Å [1 more B at 2.90 Å]", "Pd3": "3 B (1 at 2.13, 1 at 2.17 and 1 at 2.50 Å, the nearest two 104° apart) and 11 Pd at 2.71 to 3.07 Å", "B": "7 Pd at 2.12 to 2.50 Å"}, "lowest_mixture_of_other_formulas": [{"formula": "Pd3B", "space_group": "Pnma", "share_of_atoms": 0.571, "formation_energy_eV_per_atom": -0.266, "structure_is_from": "the Materials Project"}, {"formula": "Pd2B", "space_group": "Pnnm", "share_of_atoms": 0.429, "formation_energy_eV_per_atom": -0.277, "structure_is_from": "the Materials Project"}], "energy_above_that_mixture_meV_per_atom": 8}, "measured": ["Measured at an unlisted temperature: a = 12.776 Å, b = 4.950 Å, c = 5.470 Å and β = 97.05° (Beck et al., Powder Diffraction 16, 98, 2001; COD 1525620). The relaxed volume is 1.3% larger. In the measured cell, the relaxed fractional coordinates put every atom within 0.13 Å of its measured place.", "Measured: band gap 0 eV (metallic, no gap).", "Measured: density 10.684 g/cm³ (X-ray).", "Measured: formation enthalpy -179.3 kJ/mol (Mn5C2 type).", "Measured: formation enthalpy -179.3 kJ/mol, or -0.2655 eV/atom (Mn5C2 type).", "Measured: volume 12.29 Å³/atom (diffraction).", "Measured: volume 12.26 Å³/atom (diffraction)."], "notes_on_the_results": {"notes": ["The formation energy is relative to fcc Pd (ferromagnetic in r²SCAN, unlike the real metal; the moments lower it by about 10 meV per atom) and α-rhombohedral B.", "The relaxed crystal is itself among the listed phases, one from the Materials Project, and the Materials Project or the COD lists a sample in its space group.", "No lower state came from starting with parallel spins."]}, "run_times": {"relaxation_and_ground_state": ["r²SCAN single point, 2 runs (14 atoms): 27 s (192 k-points, light settings) and 43 s (50 k-points, spin-polarised) on 4 vCPUs.", "r²SCAN single point, 3 runs (14 atoms): from 14 s to 44 s (both of those: 192 k-points, spin-polarised, light settings) on 16 vCPUs (AMD EPYC), summing to 85 s.", "r²SCAN relaxation (14 atoms, 240 k-points, 6 steps): 78 s on 16 vCPUs (AMD EPYC).", "r²SCAN single point with band energies (14 atoms, 240 k-points, bands at 353 k-points): 28 s on 16 vCPUs (AMD EPYC).", "Together these used 56 vCPU-minutes."]}}